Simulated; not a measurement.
{"formula": "BiCr(PO4)2", "space_group": "P-3m1", "property": "electronic permittivity and Born charges", "method": {"name": "HSE06 perturbation theory, with the ions held, on the structure from r²SCAN+U (U = 1 eV on Cr), in its magnetic order and averaged over that order's domains", "program": "dft", "known_error": "In our tests of HSE06 on 15 magnetic insulators, beside four in which it gave no value or didn't finish, the electronic permittivity was typically 6% from the measured one, and no crystal's mean error was much over 10%, except in two compounds of Eu, whose values were 20 and 51% too high."}, "notes": ["The indices and the reflectance, at normal incidence, hold well below the gap and above the vibrations, and the polarisability is by Clausius and Mossotti's relation. A single permittivity is a mean over directions, and the single index and the reflectance follow from the mean electronic permittivity. The principal indices are listed lowest first, and the birefringence is their spread.", "Tensors have x along a and y in the plane of a and b, and a Born tensor is that of the atom at its site's listed position, with a row for each direction of the field. An element's sites are numbered in the structure's order.", "The values leave out spin–orbit coupling.", "The remaining notes are on the crystal's structure and ground state.", "In our tests on oxides, the gap in r²SCAN with a U missed measured ones by 0.5 eV on average, and was about as often too wide as too narrow.", "With spin–orbit coupling a gap in r²SCAN+U is usually too narrow, so it needn't be nearer the real one than the gap without.", "r²SCAN+U can choose the wrong magnetic order, or give one to a crystal that really has none."], "caution": "Some of these results are doubtful; see the notes after them.", "values": {"electronic_permittivity": 3.66, "refractive_index": 1.91, "principal_refractive_indices": [1.912, 1.912, 1.916], "birefringence": 0.004, "reflectance_below_the_gap": 0.098, "electronic_polarisability_Å3_per_formula_unit": 16.6, "electronic_permittivity_tensor": [[3.66, 0, 0], [0, 3.66, 0], [0, 0, 3.67]], "born_charges_e": [{"site": "Bi", "mean": 4.99, "tensor": [[4.77, 0, 0], [0, 4.77, 0], [0, 0, 5.44]]}, {"site": "Cr", "mean": 3.74, "tensor": [[3.26, 0, 0], [0, 3.26, 0], [0, 0, 4.72]]}, {"site": "P", "mean": 3.98, "tensor": [[4.69, 0, 0], [0, 4.69, 0], [0, 0, 2.58]]}, {"site": "O1", "mean": -1.91, "tensor": [[-1.99, 0, 0], [0, -1.99, 0], [0, 0, -1.74]]}, {"site": "O2", "mean": -2.15, "tensor": [[-2.87, 1.1, 0.39], [1.1, -1.6, -0.23], [0.4, -0.23, -1.97]]}]}, "structure": {"cell": {"a": 5.089, "c": 6.587}, "sites": [["Bi", "1a", 0, 0, 0], ["Cr", "1b", 0, 0, 0.5], ["P", "2d", "1/3", "2/3", 0.2313], ["O", "2d", "1/3", "2/3", 0.0004], ["O", "6i", 0.1679, 0.8321, 0.3053]], "relaxed_in": "r²SCAN+U (U = 1 eV on Cr)", "starting_structure": "a calculated one from the Alexandria database"}, "ground_state": {"method": "r²SCAN+U", "program": "dft", "energy_above_hull_meV_per_atom": 67, "magnetic_order": "antiferromagnetic"}, "notes_on_the_results": {"notes": ["Those differ slightly, which adds to the error of any difference between the runs, and can by itself fail a check.", "The field's k-mesh was a little too coarse. So HSE06's response is corrected by half of the change that PBEsol+U shows from that mesh to a converged one, since HSE06's electronic permittivity changed by about that share in our tests. Uncorrected, the mean electronic permittivity is 3.64.", "The structure's stability wasn't tested in HSE06. In r²SCAN+U a vibration at Γ is imaginary, at 98i cm⁻¹."]}, "run_times": {"this_property": ["HSE06 single point (24 atoms, 12 k-points, spin-polarised): 13 s on 16 vCPUs (AMD EPYC).", "HSE06 DFPT permittivity and Born charges with their ground state (24 atoms, 12 k-points, spin-polarised): 9.6 min on 32 vCPUs (Intel Xeon).", "PBEsol+U single point (24 atoms, 36 k-points, spin-polarised): 14 s on 4 vCPUs (AMD EPYC).", "PBEsol+U single point (24 atoms, 135 k-points, spin-polarised): 15 s on 16 vCPUs (Intel Xeon).", "PBEsol+U single point with band energies, 3 runs (24 atoms, 135 k-points, spin-polarised): from 17 s (bands at 34 k-points) to 34 s (bands at 84 k-points) on 16 vCPUs (Intel Xeon), summing to 82 s.", "PBEsol+U DFPT permittivity and Born charges with their ground state (24 atoms, 12 k-points, spin-polarised): 81 s on 16 vCPUs (Intel Xeon).", "PBEsol+U DFPT permittivity and Born charges with their ground state (24 atoms, 48 k-points, further k-points of its own for the field's response, spin-polarised): 41 s on 16 vCPUs (Intel Xeon).", "Together these used 6.2 vCPU-hours."]}}